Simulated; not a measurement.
{"formula": "Tl2Ca3O6", "space_group": "Pbam", "property": "refractive index and optical absorption", "method": {"name": "r²SCAN by independent particles, moved to HSE06's gap, without excitons, local fields, phonons or spin–orbit coupling", "program": "dft", "known_error": "In our tests on 54 crystals with direct gaps over 1.2 eV, it missed the refractive index measured below the gap by 3% on average, while Abbe numbers were about a quarter too high, and absorption near the edge was often only half the measured."}, "notes": ["If p, d or f levels of Tl form a band edge, spin–orbit coupling mixes them, which can brighten a weak or forbidden transition, though not one that parity forbids, and can shrink the spread between polarisations.", "The onsets share the error of HSE06's gap. In our tests on 150 semiconductors to which it gave 1 to 4 eV, HSE06 missed the measured gap by 0.3 eV on average, and was up to about 1 eV too narrow in ionic ones."], "caution": "Some of these results are doubtful; see the notes after them.", "values": {"refractive_index_at_long_wavelengths": 2.18, "electronic_permittivity": 4.74, "refractive_index_at_589_nm": 2.33, "refractive_index_at_589_nm_by_polarisation": {"along a": 2.31, "along b": 2.4, "along c": 2.28}, "birefringence_at_long_wavelengths": 0.07, "birefringence_at_589_nm": 0.117, "abbe_number": null, "onset_of_direct_absorption_at_1_per_μm_eV": 2.47, "onset_above_band_gap_eV": 0.67, "onset_of_direct_absorption_at_10_per_μm_eV": 3.16, "direct_absorption_at_589_nm_per_μm": 0.17, "efficiency_of_an_ideal_solar_cell_0.5_μm_thick_by_direct_absorption_percent": 11.9}, "structure": {"cell": {"a": 11.266, "b": 16.521, "c": 3.337}, "sites": [["Tl", "4g", 0.0851, 0.1481, 0], ["Tl", "4g", 0.1348, 0.5454, 0], ["Ca", "4h", 0.1036, 0.3539, 0.5], ["Ca", "4h", 0.1339, 0.9595, 0.5], ["Ca", "4h", 0.1717, 0.7256, 0.5], ["O", "2a", 0, 0, 0], ["O", "2d", 0, 0.5, 0.5], ["O", "4g", 0.0535, 0.6599, 0], ["O", "4g", 0.191, 0.2613, 0], ["O", "4g", 0.2188, 0.4321, 0], ["O", "4h", 0.0421, 0.8333, 0.5], ["O", "4h", 0.2156, 0.0956, 0.5]], "relaxed_in": "r²SCAN", "starting_structure": "a measured one from the Crystallography Open Database"}, "ground_state": {"method": "r²SCAN", "program": "dft", "energy_above_hull_meV_per_atom": 0, "magnetic_order": "none"}, "notes_on_the_results": {"notes": ["Every transition is moved up by 0.71 eV, which makes the least direct gap 1.80 eV, as in HSE06. That is also its band gap.", "The transition across r²SCAN's least direct gap, at Γ, is weak: its Kane energy 2|p|²/m is 0.09 eV, as a mean over polarisations (0.00 along a, 0.28 along b and 0.00 along c). The first transition at that point whose mean Kane energy is 1 eV or more lies 0.67 eV higher.", "Direct absorption that is under 1 per μm, but can still matter in a thick piece, begins at the least direct gap of 1.80 eV.", "Some polarisation reaches 1 per μm at 2.44 eV, and at 2.56 eV all of them do, a spread of 0.12 eV. By axis, it is first reached at 2.49 eV along a, 2.44 eV along b and 2.56 eV along c.", "Up to 9 eV, the mean ε₂, smoothed by 0.1 eV, has peaks of 4.0 at 4.8 eV and 3.3 at 6.6 eV.", "Light of 589 nm lies above the direct gap, so the index there is the real part of a complex one, which we haven't tested and which can change fast with the wavelength. The mean index rises by 0.2165 from 656 to 486 nm, for an Abbe number of 6.2, which doesn't count, since the crystal absorbs at or near those wavelengths.", "Sunlight (AM1.5G) offers 19.6 mA/cm² above the band gap of 1.80 eV, of which a film 500 nm thick on a mirror, with no reflection at its front, absorbs 8.7. With only the radiative loss of a perfect absorber with that gap, a film's efficiency would be 11.9%.", "The remaining notes are on the crystal's structure and ground state.", "At its size, the gap in r²SCAN is typically 20 to 40% too narrow, by our tests, and can be under half the real one."]}, "run_times": {"this_property": ["HSE06 single point with band energies (44 atoms, 24 k-points, bands at 6 k-points): 59 s on 32 vCPUs (AMD EPYC).", "r²SCAN single point with independent-particle optics (44 atoms, 28 k-points, 14-point k-mesh for the optics, 376 bands, k·p interpolation between the k-points): 6.0 min on 4 vCPUs (AMD EPYC).", "r²SCAN single point with independent-particle optics (44 atoms, 28 k-points, 1 k-point for the optics, 116 empty bands): 26 s on 16 vCPUs (AMD EPYC).", "Together these used 62 vCPU-minutes."]}}